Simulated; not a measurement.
{"formula": "NdScO3", "space_group": "Pnma", "property": "the elastic constants, and the bulk, shear and Young's moduli", "method": {"name": "small strains, starting from the crystal as relaxed in r²SCAN+D4", "program": "our DFT code", "run_in": "r²SCAN+D4", "as_run": ["Our DFT code strained the relaxed crystal, in r²SCAN+D4."], "in_general": "The cell is strained slightly along each independent direction, its atoms are relaxed, and the elastic constants are read from the stresses, in the ground state's own method and magnetic order. The moduli are Hill's means for a dense polycrystal at 0 K. They say how a perfect crystal gives at first, and nothing of when it yields or breaks. Our DFT code, VASP or ABINIT gives the forces and stresses, and our own scripts fit the constants to them. Outside our DFT code they also relax the atoms, and they correct VASP's stress for its cutoff.", "caveats": ["Our PAW files hold the 4f electrons of Nd in the core, as those of a trivalent ion, so its 4f moments and levels are left out unless a method treats that shell by name."]}, "notes": ["Our DFT code strained the relaxed crystal, in r²SCAN+D4."], "structure": {"cell": {"a": 5.786, "b": 8, "c": 5.567}, "sites": [["Nd", "4c", 0.0561, 0.25, 0.4846], ["Sc", "4a", 0, 0, 0], ["O", "4c", 0.4606, 0.25, 0.6079], ["O", "8d", 0.2003, 0.5571, 0.699]], "relaxed_in": "r²SCAN+D4", "starting_structure": "a measured one from the Crystallography Open Database"}, "values": {"bulk_modulus_in_GPa": 177, "shear_modulus_in_GPa": 90, "Young's_modulus_in_GPa": 230}, "notes_on_the_results": {"notes": ["Elastic constants in GPa (atoms relaxed under strains of about 1%, x along a and y in the plane of a and b): C₁₁ = 291, C₁₂ = 117, C₁₃ = 133, C₂₂ = 271, C₂₃ = 116, C₃₃ = 297, C₄₄ = 91.1, C₅₅ = 87.4, C₆₆ = 108.", "A polycrystal, by Hill's mean: bulk modulus 177 GPa, shear modulus 89.6 GPa, Young's modulus 230 GPa, Poisson's ratio 0.28.", "A scan of these strained cells with the program dftd4 found no sharp step in D4."]}, "run_times": {"this_calculation": ["Our DFT code, r²SCAN+D4 relaxation in a fixed cell for the elastic constants, 7 runs (20 atoms, 72 k-points): from 9 s (1 step) to 34 s (5 steps) on 16 vCPUs, summing to 2.4 min.", "dftd4, D4 dispersion coefficients under strain (20 atoms): 2 s on 4 vCPUs (AMD EPYC).", "Together these used 38 vCPU-minutes."]}}